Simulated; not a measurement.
{"film": "amorphous SnO₂", "defect": "one H in an oxygen vacancy", "series": "Single H atoms in oxygen vacancies in amorphous SnO₂, from site to site", "method": "Plane-wave PAW DFT in our DFT code, at the one k-point (¼, ¼, ¼) and at the film's own fixed lattice. r²SCAN found the structures, with the middle of a smooth cutoff at 330 eV in the searches and then at 540 eV. HSE06, DD-PBE0 and HISS are single points at those structures, at 510 eV. DD-PBE0 has 1/ε∞ = 0.259 of exact exchange, by the film's calculated ε∞, and HISS is a double range-separated hybrid. An even number of electrons was relaxed without spin, and then tested for a lower magnetic state in r²SCAN, but in the hybrids only at saddles with a narrow gap. \"HSE06, relaxed\" is no single point, but has each structure converged again in HSE06. At each charge DFT relaxed starting structures about the site, and for a full shell that stayed there a learned potential proposed more. The lowest form at the site was taken, which needn't be the lowest in the cell. Where hops were searched, it then settled, step by step, into any lower minimum that it reaches with its electrons kept, either over less than 0.2 eV or, if that minimum is no hop away, by a way no higher than its lowest hop. Values are for the settled form unless they say otherwise. Only forms with the H on metal were searched, and a hydroxyl beside trapped electrons may lie lower, as one did by 1.1 eV in r²SCAN in a cell of amorphous SnO₂. Further electrons count as the defect's if a metal within 4.2 Å of the H has a good share of them, so their trap may be a new bond beside it. Some starts at −1 moved metals, an O or the H by 1 to 3 Å to make room for one, and how fast such a form arises is unknown. The learned potential followed up only the first round of those starts, and only where that gave a new or lower form. A formation energy has the Fermi level at the conduction edge, counts O from ½O₂ and H from ½H₂ at rest, and has Kumagai and Oba's correction for a charge's images. A level (q/q′) is the Fermi level at which those charges tie. Levels are counted from the same method's conduction edge in the perfect cell, with its atoms at rest, so a negative one is in the gap and a positive one in the band. That edge is at Γ, from a 2×2×2 mesh. Electrons that spread over more than a quarter of the atoms are the band's, and give no value. Atoms' shares and charges, lengths and harmonic wavenumbers are r²SCAN's. A free energy adds the ideal gas and three modes for each atom that comes or goes, and no other change in the film's vibrations or edges. To see whether the glass itself had relaxed, each full shell's form was undone, with any missing O put back in the best of up to 25 holes. A form one hop away wasn't, and may include such a gain. It's the end of one of the lowest few hops, and others may end lower. A metal counts as bonded to O and to H within 2.6 and 2.35 Å for Sn. A bond to O is broken or made if it passes that by 0.15 Å on both sides. Coordinates are in Å from the O, the vacant site, the H or the middle of two H.", "film's_making": "The film is modelled by 6 cubic and periodic cells of 156 atoms, with no surface and no hydrogen of their own. They're fully oxidised (Sn at +4), so no cation dopes them, and they have no carriers. A learned potential cooled each from a melt, at 30 K/ps from 1,900 to 700 K, at no pressure. r²SCAN relaxed the cells to zero pressure, though a cube keeps a shear stress, mostly of 1 to 2 GPa, and aged them: it put a vacancy (neutral, and +2) or a proton at each O, or a hydride beside each metal atom, relaxed, undid that and relaxed again, and kept forms that were over 0.04 eV lower with no O–O or metal–metal bond. A wider search can still find lower ones. A sputtered or ALD film isn't made so, and its structure may differ.", "known_errors": "A random sample of defects was repeated, across some tens of amorphous oxides of In or Sn with various other cations. At the same structures, 34 r²SCAN levels differed in VASP by 0.03 eV, and 70 formation energies by 0.05 (root mean squares; 2 and 4% of the gap). From each method's conduction edge, 136 levels lay on average 0.53 eV higher in r²SCAN than in the RPA with G₀W₀'s edge, and 0.38 higher in HSE06 (20 and 14% of G₀W₀'s gap). DD-PBE0's and HISS's differed from the RPA's by 2 and 4% of it (root mean squares), though their gaps are 19 and 23% wider. None of those was a one-electron level, or that of a hydroxyl's own search. The following tests are of the same methods in amorphous In–Ga–Zn oxides, and not in this film. At 34 sites r²SCAN's search was repeated with twice the effort and another seed. Of their 60 forms, 49 kept their energy within 0.05 eV. Seven came out lower, by up to 0.4 eV (about 30% of r²SCAN's gap), and four higher, by up to 0.75. Forms in five compositions were relaxed again in cells eight times as large, in r²SCAN at the lower cutoff and with no new search. Some bare vacancies then gave their electrons to the band, and fell by 0.4 to 1.5 eV (30% of r²SCAN's gap or more), so the small cell can hold forms that a film wouldn't. They were all three neutral ones whose filled level lay within 0.3 eV of the conduction edge, three of 13 from there to 0.7, and seven of nine at +1 within 0.6, but none of 13 deeper forms. With electrons kept at the defect, 39 levels moved by 0.05 eV (root mean square; 4% of that gap), and 81 formation energies by 0.06, but 20 others, in which more than five atoms move over 0.5 Å, by 0.18 (15%). Those tests were made before starts that rearrange the film were added at −1. With about twice the starts, that form's energy then stayed within 0.05 eV at 11 of 16 sites, fell at two, by up to 0.7 eV (about half of r²SCAN's gap), and rose at three, by up to 0.5. In cells eight times as large, 20 forms with two electrons trapped beside one H were relaxed again too. Five of the nine whose filled level lay over r²SCAN's conduction edge or within 0.3 eV of it gave them to the band, but none of 11 deeper ones. With their electrons kept, their levels moved by 0.05 eV (root mean square; 3% of r²SCAN's gap).", "lab_check": "Nothing that this method gives for defects in this film has been checked against measurements. Against six measured amorphous oxides with Sn or Mg, HSE06's gaps were on average 31% too narrow, and HISS's and DD-PBE0's 12 and 15% off (root mean squares). What follows is of the same method in oxides of In, Ga and Zn alone. We found no measured thermodynamic level or formation energy of this defect in an amorphous film, so those and their trends with composition are unchecked. In crystalline ZnO, r²SCAN makes H on an O site a shallow donor, as is observed. Five of hydrogen's harmonic wavenumbers in crystalline ZnO and In₂O₃ were 5.3% from measured ones in r²SCAN (root mean square, with the stretches' anharmonicity taken out), which just misses our bar of 5%. This defect's two were 8% low and 5% high. HSE06's gap of amorphous InGaZnO₄ is 21% under measured ones, and DD-PBE0's and HISS's are 8 to 9% over.", "cell": {"atoms": "Sn52 O104", "side_Å": 12.75, "film's_density_g/cm³": 6.41}, "site": "cell 6, site 104 (Sn3), an O that was chosen at random, apart from its cell's others", "that_O_in_the_perfect_film": {"its_metals_(and_how_many_O_each_has)": "Sn at 1.99 Å (5 O), Sn at 2.05 Å (6 O), Sn at 2.21 Å (6 O)", "Bader_charge_e": -1.28, "electron's_potential_energy_over_the_mean_at_O_eV": -0.33, "atoms_within_3.5_Å_xyz": "O 0.00 0.00 0.00; Sn -1.36 1.31 -0.63; Sn -0.42 -1.36 1.48; Sn 2.07 0.01 -0.78; O 1.13 -1.49 -1.81; O 2.19 1.17 0.90; O -2.26 -1.43 0.54; O 0.77 -2.61 0.46; O 0.01 2.72 -0.58; O -2.31 1.46 1.12; O 1.36 0.90 -2.52; O 1.44 -1.18 2.55; O -0.86 -0.32 3.19; O -3.25 0.35 -1.02; Sn 1.21 3.05 1.00; O -0.08 2.36 2.52"}, "cell's_gap_eV": {"r²SCAN": 1.06, "HSE06": 2.06, "DD-PBE0": 2.85, "HISS": 2.99, "HSE06, relaxed": 2.14}, "calculated_static_permittivity_in_the_correction": 13.4, "charges": [{"charge": "+1", "starting_structures": "29, of which 1 went to another place or bonding", "hydrogen_is": "H on metal", "hydrogen": [{"nearest_O_Å": 2.38, "its_metals": "Sn at 1.77 Å (5 O), Sn at 2.18 Å (5 O)", "Bader_charge_e": -0.4}], "from_the_chosen_site_Å": 2.31, "film's_change": {"furthest_move": "O by 0.95 Å", "move_over_0.5_Å": "1 O", "bonds_broken": "3 Sn–O", "bonds_made": "1 Sn–O"}, "atoms_within_3.5_Å_xyz": "H 0.00 0.00 0.00; Sn -0.54 1.02 1.34; Sn 1.52 -0.71 -1.39; O 1.94 -1.28 0.50; O -1.43 2.28 0.04; O 2.54 0.98 -0.44; O -2.55 0.24 1.07; O -0.75 -0.63 2.66; O 0.44 -0.02 -2.84; O 0.87 2.45 1.49; O 0.79 -2.68 -1.38; O 0.69 2.70 -1.60; O -2.56 0.38 -2.04; O -0.58 -3.33 0.68; Sn 3.24 0.09 1.23", "H's_wavenumbers_cm⁻¹": [1664, 744, 677], "formation_energy_eV": {"r²SCAN": 2.46, "HSE06": 2.26, "DD-PBE0": 2.6, "HISS": 2.67, "HSE06, relaxed": 2.31}, "of_which_the_images'_correction_in_r²SCAN_eV": 0.06, "a_lower_form_one_hop_away": {"hop": "from H on metal to a hydroxyl", "barrier_in_r²SCAN_eV": 0.78, "formation_energy_eV": {"r²SCAN": 1.93, "HSE06": 1.8, "DD-PBE0": 2.18, "HISS": 2.65, "HSE06, relaxed": 1.84}}, "to_add_for_a_free_energy_eV": {"for its O, against 0.2 bar of O₂": {"100 °C": -0.4}, "for its H, against 0.05 bar of H₂": {"100 °C": 0.31, "250 °C": 0.43}, "note": "Those two gases can't be in equilibrium together. In H₂, water sets a far lower potential for O, which wasn't calculated."}}, {"charge": "0", "starting_structures": "10, of which 4 gave electrons to the conduction band", "hydrogen_is": "H on metal", "hydrogen": [{"nearest_O_Å": 2.354, "its_metals": "Sn at 1.78 Å (5 O), Sn at 2.04 Å (4 O)", "Bader_charge_e": -0.4}], "trapped_electrons": {"of_the_highest_filled_level": "Sn with 4 O has 32% (and gains 0.60 e)"}, "from_the_chosen_site_Å": 0.56, "film's_change": {"furthest_move": "Sn by 0.41 Å", "bonds_broken": "1 Sn–O"}, "trapped_electrons'_Kohn–Sham_level_eV": {"r²SCAN": -0.12, "HSE06": -0.65, "DD-PBE0": -1.39, "HISS": -1.29, "HSE06, relaxed": -0.73}, "formation_energy_eV": {"r²SCAN": 3.4, "HSE06": 3.2, "DD-PBE0": 3.22, "HISS": 3.39, "HSE06, relaxed": 3.2}}, {"charge": "−1", "starting_structures": "78, of which 26 gave electrons to the conduction band, 2 trapped their charge elsewhere in the film and 1 went to another place or bonding", "hydrogen_is": "H on metal", "hydrogen": [{"nearest_O_Å": 2.301, "its_metals": "Sn at 1.71 Å (5 O), Sn at 2.26 Å (4 O)", "Bader_charge_e": -0.39}], "trapped_electrons": {"of_the_highest_filled_level": "Sn with 4 O has 33% (and gains 1.02 e)"}, "from_the_chosen_site_Å": 0.69, "film's_change": {"furthest_move": "Sn by 0.73 Å", "move_over_0.5_Å": "1 Sn", "bonds_broken": "1 Sn–O"}, "atoms_within_3.5_Å_xyz": "H 0.00 0.00 0.00; Sn -0.39 -1.40 0.92; Sn -1.25 0.68 -1.76; O 2.07 1.01 0.11; O -2.19 1.27 0.21; O -2.19 -1.53 -0.19; O 0.77 -2.66 -0.17; O 1.48 -1.30 2.00; O -0.84 -0.30 2.66; Sn 2.37 -0.03 -1.57; O -0.10 2.51 -1.39; O -0.05 2.33 1.72; O 1.11 -1.41 -2.34; Sn -1.83 1.42 2.18; Sn 1.16 2.96 0.15", "H's_wavenumbers_cm⁻¹": [1881, 850, 658], "trapped_electrons'_Kohn–Sham_level_eV": {"r²SCAN": -0.06, "DD-PBE0": -1.32, "HISS": -1.14, "HSE06, relaxed": -0.7}, "formation_energy_eV": {"r²SCAN": 3.75, "HSE06": 3.3, "DD-PBE0": 2.97, "HISS": 3.05, "HSE06, relaxed": 3.25}, "of_which_the_images'_correction_in_r²SCAN_eV": 0.08, "to_add_for_a_free_energy_eV": {"for its O, against 0.2 bar of O₂": {"100 °C": -0.4}, "for its H, against 0.05 bar of H₂": {"100 °C": 0.33}, "note": "Those two gases can't be in equilibrium together. In H₂, water sets a far lower potential for O, which wasn't calculated."}}], "level_(+1/−1)_from_the_conduction_edge_eV": {"r²SCAN": 0.64, "HSE06": 0.52, "DD-PBE0": 0.18, "HISS": 0.19, "HSE06, relaxed": 0.47}, "that_level_with_the_lower_forms_one_hop_away_eV": {"r²SCAN": 0.91, "DD-PBE0": 0.4, "HISS": 0.2, "HSE06, relaxed": 0.7}, "stable_charge_at_the_conduction_edge,_before_any_hop": {"r²SCAN": "+1", "HSE06": "+1", "DD-PBE0": "+1", "HISS": "+1", "HSE06, relaxed": "+1"}, "those_methods_agree_on_it": true, "formation_energy_of_this_site's_vacancy_with_no_H,_before_any_settling_elsewhere,_by_charge_eV": {"+2": {"r²SCAN": 1.71, "HSE06": 1.67, "DD-PBE0": 2.39, "HISS": 2.8}, "0": {"r²SCAN": 2.22, "HSE06": 2.03, "DD-PBE0": 2.05, "HISS": 2.45}}, "repeats": [{"method": "Exact exchange with RPA correlation in our DFT code, on r²SCAN's orbitals, with a screening cutoff of 200 eV and at the same k-point and structures. The program warns of so coarse a mesh, but in one InGaZnO₄ cell a 2×2×2 one moved a level and two barriers by under 0.01 eV (about 1% of a barrier). The gap and the edge are G₀W₀'s, on r²SCAN, with a 2×2×2 mesh and a screening cutoff of 100 eV, and the images' correction is r²SCAN's.", "cell's_gap_eV": 2.3, "level_(+1/−1)_from_the_conduction_edge_eV": 0.09}], "notes": ["At charge 0, in r²SCAN, the highest filled level lies over the conduction edge or within 0.6 eV of it, so in a larger cell the band may take its electrons.", "At charge −1, in r²SCAN, the highest filled level lies over the conduction edge or within 0.3 eV of it, so in a larger cell the band may take its electrons."], "note_on_the_runs": "A run of rough relaxations has up to four, with the time of all and the steps of the longest.", "run_times": ["rough r²SCAN relaxations of a search, in our DFT code, 42 runs (156 atoms): 63 to 1,904 s each on 4 vCPUs (AMD EPYC, AMD EPYC 9755, Intel Xeon).", "relaxations with a learned potential, and not DFT, 2 runs (156 atoms): 8 s each on one shared H100.", "r²SCAN relaxation and single point, in our DFT code, 4 runs (156 atoms): 220 to 340 s each on 8 vCPUs (AMD EPYC 9755, Intel Xeon).", "single points in HSE06, DD-PBE0, HISS, with the search for lower states, in our DFT code, 4 runs (156 atoms): 34 to 94 s each on one H100.", "HSE06 relaxation and single point, in our DFT code, 4 runs (156 atoms): 22 to 46 s each on one H100.", "r²SCAN force constants by finite differences, in our DFT code, 3 runs (156 atoms): 245 to 328 s each on 8 vCPUs (AMD EPYC 9755, Intel Xeon).", "the molecule O₂ in each method, in our DFT code (2 atoms): 82 s on one H200.", "the molecule H₂ in each method, in our DFT code (2 atoms): 61 s on one H200.", "single point with r²SCAN, then GW, in our DFT code (156 atoms): 41 s on one H100.", "single point with r²SCAN, then the RPA, in our DFT code, 2 runs (156 atoms): 90 to 92 s each on one H100.", "single points in r²SCAN, HSE06, DD-PBE0, HISS, with the search for lower states, in our DFT code (156 atoms): 114 s on one H100.", "single points in HSE06, with the search for lower states, in our DFT code (156 atoms): 35 s on one H100."]}